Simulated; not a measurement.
{"material": "amorphous SiO₂/largely crystalline HfO₂ with an oxide layer of 75% Nb and 25% Dy", "family": "dipole layers between amorphous silica and largely crystalline hafnia", "design": {"dopant": "Dy", "codopant": "Nb", "share": 75}, "added_cations_1e14_per_cm2": {"Dy": 1.81, "Nb": 5.44}, "method": "Learned potentials made this structure. NEP89 quenched the two films, and PET-MAD relaxed them, and then, with every mass set to 25 u, melted the middle of the stack at 5000 K, held it at 3200 K for 4.5 ps, cooled it to 1400 K in 9 ps and then to 100 K, and relaxed it. r²SCAN in our DFT code at 500 eV (PAW, Γ point, dipole correction) then relaxed it for up to 12 steps, towards 0.12 eV/Å. Atoms tagged 0 stayed where the potentials put them, and those tagged 2 moved as one body. The undoped stacks' and crystalline oxides' values were calculated beforehand in our DFT code, with the same PAW files. A threshold shift is the vacuum step of a blank, which is the same stack with a layer of HfO₂, less this stack's. The learned potential is poor for open 4f shells, so it melted Y in place of Dy, and only the DFT relaxation tells the two apart. There Dy is trivalent, with its 4f electrons held in the core, so their levels are left out of the gap.", "check_against_measurements": "This method missed its check: for six elements, differences between mean shifts were 0.32 V off, where 0.25 was allowed and predicting no change gives 0.44. That supports a large change's direction, and not its size. The other quantities are unchecked. Measured with Dy alone, in other stacks: about −0.25 V from a 1 nm cap, of which an unknown share reached the interface (Van Elshocht et al., Journal of Vacuum Science and Technology B 27, 209, 2009). No measured shift was compared for Nb.", "limits": "There is no silicon channel, gate metal or fixed charge, and the layer was put at the interface by hand. The potentials have no explicit long-range electrostatics. PET-MAD's energies favour large dipoles more than r²SCAN's do, so it probably exaggerates differences between layers. The slab's free faces can set its gap. The melt's height is fixed by an assumed volume for each oxide, which the added thickness mostly repeats.", "note": "This is one small glass. Its step scatters from glass to glass by 0.6 to 1.2 V, depending on the layer, so only the mean of many is a prediction. A state's shares are as our DFT code divides it among the atoms, and another division would give other shares.", "caution": "Some of these results are doubtful; see the notes after them.", "zero_of_the_shifts": "The blank only adds HfO₂ to HfO₂, which should shift nothing, yet its vacuum step lies 0.26 ± 0.05 V from that of the stack with no layer, for an unknown cause. So the zero of these shifts is unsure by about that much, and those from the blank were mostly more negative than the measured ones. This layer's mean shift is negative from the blank and positive from the stack with no layer, so the calculation doesn't show which way it moves a threshold.", "threshold_shift_of_all_cells_V": {"mean": -0.151, "standard_error": 0.07, "cells": 128, "mean_from_the_stack_with_no_layer": 0.113}, "r2SCAN": {"vacuum_step_hafnia_less_silica_eV": -2.28, "slab_gap_eV": 2.826, "highest_filled_state_shares": {"O": 0.95, "Si": 0.03, "Hf": 0.0, "Dy": 0.01, "Nb": 0.0}, "lowest_empty_state_shares": {"O": 0.33, "Si": 0.0, "Hf": 0.08, "Dy": 0.0, "Nb": 0.58}, "threshold_shift_V": 0.458, "largest_force_left_eV_per_angstrom": 0.11, "dopants": {"Dy": {"effective_coordination_number": 4.23, "oxygen_bond_angstrom": 2.198, "share_of_its_oxygens_on_Si": 0.4, "share_of_its_oxygens_on_Hf": 0.3}, "Nb": {"effective_coordination_number": 4.61, "oxygen_bond_angstrom": 1.919, "share_of_its_oxygens_on_Si": 0.19, "share_of_its_oxygens_on_Hf": 0.62}}, "Si_O_Si_bridges": 43, "oxygens_on_one_Si": 10, "O_O_bonds": 0}, "structure_from_the_learned_potentials": {"cell_angstrom": [10.5, 10.5, 30.0], "elements": "O O Si O O O O O O Si Si Si Si O O Si O Si O O O Si Si O O Si O O Si O O O O Si O Si Si O O Si O O O O O O O O Si O O O Si O O O O Si Si Si Si O Si Si O O O O O Si O O Hf O O Hf O Hf Hf O O O Hf Hf O O Hf O Hf O Hf O O O Hf O Hf O O O O O Hf O O O O O O O O O O O O O O O O Hf O O Hf Hf O O O Hf O O Hf Hf O O O Hf O O Hf Hf O Hf Hf Hf Dy Nb O O O Nb O O O O Nb Nb O Nb O O O Nb O Dy O O O O O O", "tags": "11001001010010001110111011101010100111100110100101100101011000010011101021212121212121112222221211111221222211121111211111121122221122221221212211111111111111111111111111", "positions_angstrom": [[7.333, 1.46, 16.104], [4.258, 8.439, 10.042], [0.344, 5.976, 6.354], [9.718, 9.804, 5.543], [3.933, 3.443, 10.751], [4.152, 6.838, 8.041], [7.251, 0.693, 5.427], [8.657, 4.254, 11.358], [0.529, 8.757, 7.661], [7.467, 8.932, 13.284], [0.458, 9.596, 9.033], [3.5, 6.407, 6.614], [5.692, 5.752, 11.908], [6.832, 5.11, 6.904], [0.654, 3.058, 8.086], [5.507, 4.121, 6.772], [6.871, 0.095, 9.862], [9.54, 8.415, 11.302], [7.894, 5.634, 9.275], [6.113, 8.684, 8.046], [2.228, 1.795, 10.181], [5.201, 3.839, 9.856], [8.352, 5.739, 10.824], [4.323, 5.068, 6.157], [2.143, 6.991, 11.234], [2.805, 8.364, 10.803], [8.1, 7.788, 14.269], [5.189, 3.599, 8.28], [0.828, 2.041, 9.391], [5.562, 2.706, 5.9], [7.185, 6.342, 11.806], [8.28, 10.356, 7.63], [7.716, 10.348, 14.03], [6.818, 10.139, 8.313], [4.544, 0.043, 5.51], [3.452, 1.986, 11.283], [6.622, 0.569, 14.953], [5.856, 8.909, 13.143], [9.67, 9.197, 9.892], [5.759, 1.071, 6.064], [3.595, 9.379, 7.661], [4.633, 6.708, 12.627], [6.46, 2.882, 10.178], [9.48, 6.137, 7.284], [2.911, 1.888, 12.778], [8.721, 3.647, 7.634], [3.735, 7.748, 5.652], [1.783, 9.284, 9.955], [0.486, 8.895, 6.027], [10.138, 2.319, 10.46], [9.54, 6.805, 10.979], [1.92, 6.02, 6.832], [4.563, 8.34, 8.465], [7.816, 1.628, 11.716], [1.916, 9.595, 5.582], [5.384, 5.361, 10.377], [0.292, 7.362, 5.458], [4.431, 8.208, 13.234], [6.47, 1.379, 10.774], [8.717, 0.44, 6.159], [3.476, 9.358, 6.033], [0.119, 4.393, 5.875], [10.071, 3.192, 6.869], [9.061, 2.695, 11.605], [9.642, 1.796, 6.157], [0.574, 0.648, 8.657], [3.246, 8.94, 12.353], [4.891, 1.106, 11.202], [5.97, 1.76, 14.016], [8.234, 5.179, 7.771], [8.086, 8.894, 11.828], [5.866, 0.78, 7.66], [6.604, 5.861, 23.046], [7.639, 6.791, 16.99], [4.855, 6.974, 22.756], [8.184, 4.7, 16.762], [6.602, 4.488, 24.519], [5.138, 4.11, 20.478], [1.356, 3.197, 24.147], [8.008, 3.942, 14.755], [3.106, 4.488, 24.517], [6.564, 10.395, 20.822], [8.355, 8.447, 24.142], [3.08, 1.429, 18.828], [1.357, 9.702, 22.56], [10.326, 8.456, 20.426], [8.488, 9.775, 20.438], [0.498, 5.429, 13.36], [3.104, 5.861, 23.044], [3.104, 9.738, 24.518], [10.105, 0.614, 23.042], [10.105, 4.49, 24.519], [3.105, 2.047, 24.573], [6.605, 7.297, 24.571], [3.265, 6.642, 18.913], [1.356, 4.452, 22.563], [6.5, 6.797, 18.882], [5.137, 5.247, 18.793], [5.785, 4.452, 12.924], [2.574, 8.312, 20.195], [1.456, 10.454, 18.745], [8.353, 4.452, 22.564], [8.355, 3.197, 24.146], [9.941, 5.701, 20.988], [10.105, 2.049, 24.571], [3.104, 7.296, 24.569], [4.855, 1.726, 22.756], [10.105, 7.3, 24.57], [10.072, 3.232, 20.258], [4.65, 2.769, 18.962], [6.201, 4.299, 16.435], [8.353, 9.702, 22.558], [5.067, 7.521, 17.55], [2.242, 2.809, 19.945], [6.774, 2.999, 20.586], [8.492, 0.481, 18.835], [8.354, 6.976, 22.755], [10.174, 0.345, 20.983], [5.073, 7.709, 20.005], [4.208, 8.984, 16.542], [1.184, 5.976, 19.126], [4.262, 3.492, 15.154], [9.872, 6.868, 19.282], [6.604, 0.611, 23.046], [3.218, 5.414, 20.728], [7.99, 8.003, 19.576], [10.104, 9.74, 24.512], [1.356, 8.447, 24.143], [4.854, 9.699, 22.562], [1.356, 1.728, 22.756], [8.378, 4.119, 20.532], [1.215, 4.361, 20.446], [4.856, 4.45, 22.561], [6.606, 2.047, 24.572], [6.605, 9.738, 24.518], [4.855, 8.445, 24.145], [2.531, 10.242, 15.897], [8.354, 1.728, 22.755], [3.104, 0.611, 23.047], [4.278, 3.91, 17.237], [1.354, 6.977, 22.754], [4.755, 9.588, 20.38], [10.104, 5.862, 23.047], [4.856, 3.196, 24.144], [2.605, 1.904, 14.881], [1.104, 9.31, 16.745], [0.029, 0.493, 16.577], [3.095, 0.334, 20.877], [6.624, 5.612, 20.851], [1.335, 9.675, 20.466], [9.654, 5.594, 15.78], [8.34, 9.482, 16.479], [2.998, 2.275, 17.06], [5.475, 10.193, 15.623], [10.148, 4.176, 14.314], [8.908, 7.866, 16.006], [0.924, 3.245, 15.171], [6.084, 3.551, 14.51], [4.34, 10.232, 18.498], [0.348, 8.385, 15.283], [9.778, 2.754, 13.059], [8.877, 1.112, 17.182], [0.119, 8.726, 12.422], [1.455, 7.386, 13.234], [3.791, 8.053, 14.71], [3.03, 5.34, 17.416], [9.045, 2.971, 17.387], [2.467, 8.154, 17.471], [10.214, 8.056, 17.673], [8.367, 5.334, 18.819]]}, "structure_after_r2SCAN": {"cell_angstrom": [10.5, 10.5, 30.0], "elements": "O O Si O O O O O O Si Si Si Si O O Si O Si O O O Si Si O O Si O O Si O O O O Si O Si Si O O Si O O O O O O O O Si O O O Si O O O O Si Si Si Si O Si Si O O O O O Si O O Hf O O Hf O Hf Hf O O O Hf Hf O O Hf O Hf O Hf O O O Hf O Hf O O O O O Hf O O O O O O O O O O O O O O O O Hf O O Hf Hf O O O Hf O O Hf Hf O O O Hf O O Hf Hf O Hf Hf Hf Dy Nb O O O Nb O O O O Nb Nb O Nb O O O Nb O Dy O O O O O O", "tags": "11001001010010001110111011101010100111100110100101100101011000010011101021212121212121112222221211111221222211121111211111121122221122221221212211111111111111111111111111", "positions_angstrom": [[7.314, 1.41, 16.12], [4.254, 8.435, 10.045], [0.344, 5.976, 6.354], [9.718, 9.804, 5.543], [3.903, 3.443, 10.73], [4.152, 6.838, 8.041], [7.251, 0.693, 5.427], [8.656, 4.251, 11.385], [0.529, 8.757, 7.661], [7.447, 8.909, 13.284], [0.458, 9.596, 9.033], [3.5, 6.407, 6.614], [5.676, 5.733, 11.914], [6.832, 5.11, 6.904], [0.654, 3.058, 8.086], [5.507, 4.121, 6.772], [6.856, 0.098, 9.862], [9.528, 8.412, 11.3], [7.895, 5.62, 9.282], [6.113, 8.684, 8.046], [2.196, 1.794, 10.203], [5.182, 3.844, 9.852], [8.342, 5.727, 10.832], [4.323, 5.068, 6.157], [2.142, 6.976, 11.224], [2.8, 8.355, 10.798], [8.061, 7.75, 14.266], [5.189, 3.599, 8.28], [0.812, 2.043, 9.389], [5.562, 2.706, 5.9], [7.17, 6.315, 11.817], [8.28, 10.356, 7.63], [7.704, 10.315, 14.046], [6.818, 10.139, 8.313], [4.544, 0.043, 5.51], [3.434, 1.989, 11.282], [6.6, 0.534, 14.96], [5.836, 8.897, 13.15], [9.668, 9.197, 9.895], [5.759, 1.071, 6.064], [3.595, 9.379, 7.661], [4.623, 6.691, 12.642], [6.438, 2.892, 10.199], [9.48, 6.137, 7.284], [2.91, 1.899, 12.787], [8.721, 3.647, 7.634], [3.735, 7.748, 5.652], [1.774, 9.278, 9.964], [0.486, 8.895, 6.027], [10.101, 2.309, 10.436], [9.525, 6.801, 10.992], [1.92, 6.02, 6.832], [4.563, 8.34, 8.465], [7.794, 1.625, 11.722], [1.916, 9.595, 5.582], [5.354, 5.363, 10.384], [0.292, 7.362, 5.458], [4.414, 8.189, 13.24], [6.451, 1.38, 10.773], [8.717, 0.44, 6.159], [3.476, 9.358, 6.033], [0.119, 4.393, 5.875], [10.071, 3.192, 6.869], [9.046, 2.68, 11.597], [9.642, 1.796, 6.157], [0.574, 0.648, 8.657], [3.234, 8.917, 12.357], [4.874, 1.112, 11.203], [5.953, 1.721, 14.018], [8.234, 5.179, 7.771], [8.071, 8.885, 11.83], [5.866, 0.78, 7.66], [6.569, 5.75, 23.056], [7.601, 6.727, 16.988], [4.82, 6.864, 22.765], [8.156, 4.64, 16.757], [6.568, 4.377, 24.528], [5.095, 4.038, 20.472], [1.322, 3.086, 24.156], [7.978, 3.888, 14.754], [3.071, 4.377, 24.527], [6.529, 10.316, 20.842], [8.32, 8.337, 24.152], [3.054, 1.377, 18.813], [1.323, 9.592, 22.57], [10.297, 8.381, 20.415], [8.448, 9.689, 20.437], [0.455, 5.411, 13.356], [3.069, 5.75, 23.054], [3.07, 9.627, 24.528], [10.07, 0.503, 23.052], [10.07, 4.38, 24.529], [3.07, 1.936, 24.583], [6.57, 7.186, 24.581], [3.235, 6.592, 18.904], [1.322, 4.341, 22.572], [6.465, 6.729, 18.875], [5.101, 5.182, 18.79], [5.753, 4.428, 12.93], [2.528, 8.242, 20.203], [1.428, 10.384, 18.749], [8.318, 4.342, 22.573], [8.32, 3.086, 24.156], [9.901, 5.629, 20.994], [10.07, 1.938, 24.58], [3.069, 7.186, 24.579], [4.82, 1.615, 22.766], [10.07, 7.189, 24.58], [10.044, 3.167, 20.267], [4.627, 2.699, 18.945], [6.167, 4.244, 16.422], [8.318, 9.591, 22.568], [5.043, 7.475, 17.55], [2.238, 2.746, 19.971], [6.735, 2.935, 20.59], [8.46, 0.378, 18.83], [8.32, 6.866, 22.765], [10.141, 0.255, 20.991], [5.029, 7.642, 20.006], [4.186, 8.944, 16.552], [1.156, 5.907, 19.138], [4.218, 3.424, 15.159], [9.845, 6.792, 19.278], [6.57, 0.501, 23.056], [3.19, 5.34, 20.748], [7.952, 7.929, 19.58], [10.069, 9.63, 24.522], [1.321, 8.336, 24.152], [4.82, 9.588, 22.571], [1.322, 1.618, 22.765], [8.344, 4.048, 20.528], [1.187, 4.289, 20.452], [4.821, 4.339, 22.57], [6.571, 1.936, 24.582], [6.571, 9.627, 24.527], [4.82, 8.334, 24.154], [2.508, 10.198, 15.93], [8.32, 1.617, 22.764], [3.07, 0.501, 23.056], [4.242, 3.863, 17.225], [1.32, 6.866, 22.764], [4.72, 9.519, 20.383], [10.069, 5.752, 23.056], [4.821, 3.085, 24.154], [2.543, 1.864, 14.88], [1.071, 9.251, 16.753], [0.007, 0.445, 16.586], [3.063, 0.261, 20.889], [6.585, 5.53, 20.862], [1.299, 9.615, 20.473], [9.606, 5.56, 15.785], [8.361, 9.43, 16.459], [2.929, 2.246, 17.072], [5.459, 10.155, 15.643], [10.112, 4.142, 14.291], [8.879, 7.794, 15.997], [0.883, 3.223, 15.175], [6.046, 3.514, 14.51], [4.314, 10.176, 18.51], [0.328, 8.326, 15.286], [9.779, 2.714, 13.045], [8.858, 1.061, 17.196], [0.11, 8.721, 12.422], [1.435, 7.347, 13.214], [3.783, 8.028, 14.722], [3.0, 5.295, 17.404], [8.999, 2.914, 17.43], [2.447, 8.105, 17.485], [10.192, 7.986, 17.675], [8.325, 5.272, 18.821]]}, "notes_on_the_results": {"known_limit": "Where our DFT code holds a lanthanide's 4f shell in the core, it uses pslibrary's PAW files with an added f projector. That projector was set by agreement with VASP, so a repeat in VASP isn't wholly independent. "}, "run_times": ["melt and quench of 2 cells with the learned potential PET-MAD, 64 runs (170 atoms): 2,602 to 6,623 s each on 4 vCPUs (AMD EPYC, Intel Xeon).", "r²SCAN relaxation in our DFT code, 128 runs (170 atoms): 112 to 731 s each on 16 vCPUs (AMD EPYC, Intel Xeon).", "HSE06 single point in our DFT code, 4 runs (170 atoms): 587 to 910 s each on 16 vCPUs (AMD EPYC, Intel Xeon)."]}